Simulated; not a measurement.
{"formula": "Tb2Mn12P7", "space_group": "P-6", "property": "orbital make-up of the electronic states", "method": {"name": "r²SCAN, with Löwdin's projections of the states", "program": "our DFT code", "known_error": "In our tests on 61 crystals, our DFT code and VASP agreed within 0.05 eV on a centre and 1 point on a share nine times in ten, but another choice of orbitals often changes a share by 10 to 60% of itself, and typically moves a centre by 0.1 eV, or by 0.3 for an early metal's d and 0.7 for a metal's p."}, "notes": ["Our DFT code projects the states on free atoms' orbitals, made orthogonal by Löwdin's method, and our own script averages over energy, so counts and shares are approximate.", "A shell's centre is the mean energy of the middle 80% of its filled states, over all its element's atoms, and its marks are the means around their 10% and 90% points. Its count includes its share of the bonds, so a formally empty shell has one too.", "Energies are from the Fermi level, and states are counted down to −12 eV, or −17 for Tb 5d and P 3p. A shell may have gaps between its marks, so its centre is a mean and needn't be a level. Weight in a distant band can pull a mark far out, and the centre too.", "Densities of states are of both spins, and are converged to about 5%, except beside narrow peaks and in dips. Those at the Fermi level are averaged over about 0.1 eV, so beside a steep edge they take in its tail.", "The rest of the states lies in shells that aren't named, such as most elements' outer s, or in no orbital, as between the atoms. Most metals' empty p shells aren't projected on, so their neighbours' counts and shares take in part of that weight.", "The d shell of Tb is wide enough to take in part of the neighbours' states, so its weight in the filled states and at the Fermi level can be too high.", "The remaining notes are on the crystal's structure and ground state.", "Tb is calculated as trivalent, with its 4f electrons held in the core, so their moment and levels are left out. Its PAW file is pslibrary's, regenerated with an added f projector that was set by agreement with VASP.", "r²SCAN can give a metal moments that are too large, or that the real one lacks, and can choose the wrong order.", "r²SCAN's large moments on Mn made several metals' volumes over 5% too large in our tests."], "caution": "The crystal's structure or ground state is in some doubt; see the notes after the results.", "structure": {"cell": {"a": 9.655, "c": 3.683}, "sites": [["Tb", "1a", 0, 0, 0], ["Tb", "1d", "1/3", "2/3", 0.5], ["Mn", "3j", 0.0984, 0.3821, 0], ["Mn", "3j", 0.392, 0.2176, 0], ["Mn", "3k", 0.0509, 0.7643, 0.5], ["Mn", "3k", 0.5361, 0.1049, 0.5], ["P", "1e", "2/3", "1/3", 0], ["P", "3j", 0.0826, 0.621, 0], ["P", "3k", 0.2492, 0.0445, 0.5]], "relaxed_in": "r²SCAN", "starting_structure": "a calculated one from the Materials Project"}, "values": {"filled_shells": {"Tb 5d": {"electrons_per_atom": 2.5, "centre_eV": -3.33, "lower_mark_eV": null, "upper_mark_eV": -0.6}, "Mn 3d": {"electrons_per_atom": 5.8, "centre_eV": -2.78, "lower_mark_eV": -5.1, "upper_mark_eV": -0.8}, "P 3p": {"electrons_per_atom": 4.0, "centre_eV": -4.77, "lower_mark_eV": -6.7, "upper_mark_eV": -1.7}}, "states_at_the_fermi_level_per_eV_per_atom": 0.53, "mean_states_per_eV_per_atom_in_ranges_from_the_fermi_level": {"−1.5 to 0 eV": 0.63, "−0.3 to 0 eV": 0.51, "0 to 0.3 eV": 0.53, "0 to 1.5 eV": 0.62}, "shares_at_the_fermi_level_percent": {"Mn 3d": 74, "Tb 5d": 9, "P 3p": 6, "the rest": 11}, "states_at_the_fermi_level_per_eV_per_atom_of_its_element": {"Tb 5d": 0.47, "Mn 3d": 0.68, "P 3p": 0.1}}, "ground_state": {"method": "r²SCAN", "program": "our DFT code", "energy_above_hull_meV_per_atom": 0, "magnetic_order_without_4f_moments": "antiferromagnetic"}, "notes_on_the_results": {"notes": ["Part of Tb 5d lies far down, among the s bands, which pull its lower mark down to −9.5 eV, so that isn't given as a value.", "Within 1.5 eV of the Fermi level the density of states, per eV and atom and averaged over about 0.1 eV, is highest (0.88) at the upper end of that range. Within 1.5 eV of the Fermi level it is lowest (0.44) at −0.35 eV.", "The remaining notes are on the crystal's structure and ground state.", "A non-collinear magnetic order, of which none was calculated, is likely to be lower.", "In its magnetic order, a distortion strains the crystal by up to 0.2% and shifts atoms by up to 0.04 Å, which is averaged out in the structure that is given."]}, "run_times": {"this_property": ["Our DFT code, r²SCAN single point with density of states (42 atoms, 120 k-points, 504-point k-mesh for the density of states, spin-polarised): 26 min on 16 vCPUs (AMD EPYC)."]}}